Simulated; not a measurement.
{"material": "amorphous La₅₈Hf₃₆Si₆ oxide", "family": "amorphous high-κ oxides", "design": {"base": "La", "second": "Hf", "second_percent": 36, "third": "Si", "third_percent": 6, "fourth": null, "fourth_percent": 0, "nitrogen": 0}, "nominal_atomic_percent": {"Hf": 13.28, "La": 21.4, "O": 63.1, "Si": 2.21}, "method": "One cell of this glass, which learned potentials quenched from the melt and DFT then relaxed. One cell's values scatter about the glass's. Springs kept the hot anions from pairing. So fast a quench leaves more disorder than a real glass has, and the composition may really crystallise or unmix. VASP then calculated the cells in r²SCAN+rVV10 at one k-point, without spin. A cell counts as relaxed if no force is over 0.15 eV/Å. A learned potential proposes how the ions follow a strain or a field, and directions in which it slides are pinned. That can leave one cell's modulus a fifth too high. The moduli are Voigt's averages, an upper bound. Neighbours are counted within 1.32 times the cation's usual distance to its three nearest anions, and their means are over the cations. The mean bond length averages each kind of bond's median. The formation energy is from the elements' crystals and molecules, whose runs had their own cutoff and k-meshes, with no correction. The electrons' responses are plain r²SCAN's. The spectrum is of independent electrons on a finer mesh, with the empty bands raised by HSE06's shift. Tauc's line is fitted where α is 30,000 to 200,000 per cm, and no gap is given where it ends well below the cells' lowest transitions. The index is at 633 nm, from ε∞ in a finite field, with that spectrum's dispersion.", "check_against_measurements": {"summary": "Against measurements on dense films and bulk glasses of oxides and oxynitrides, this method's mean error, and its root-mean-square error in a change, were: density 1% low and 5% (45 cases); Young's modulus 18% low and 21% (29 cases); index 1% high and 3% (34 cases); dielectric constant κ 3% low and 37% (76 cases); Tauc gap 13% low and 23% (31 cases, and 1 with no value). Over amorphous materials of all sorts, they were 1% high and 2% for 50 bond lengths, and 1% high and 13% for 53 coordination numbers. No formation energy or thermal conductivity was compared.", "properties": {"density": {"bar": "met", "least_change_taken_as_resolved": "12%"}, "Young's modulus": {"bar": "missed, with an error in a change of 21% (23% among films), against a bar of 11% and 64% for predicting no change", "least_change_taken_as_resolved": "26%"}, "refractive index": {"bar": "missed, with an error in a change of 4.1% among films, against a bar of 3.5% and 19% for predicting no change", "least_change_taken_as_resolved": "7%"}, "dielectric constant κ": {"bar": "missed, with an error in a change of 37% (45% among films), against a bar of 15% and 90% for predicting no change", "least_change_taken_as_resolved": "57%"}, "Tauc gap": {"bar": "missed, with an error in a change of 23%, against a bar of 9% and 39% for predicting no change", "least_change_taken_as_resolved": "26%"}, "mean bond length": {"bar": "missed, with an error in a change of 2.7% among films, against a bar of 2% and 22% for predicting no change", "least_change_taken_as_resolved": "4%"}, "mean coordination number": {"bar": "missed, with an error in a change of 13% (15% among films), against a bar of 10% and 69% for predicting no change", "least_change_taken_as_resolved": "17%"}}}, "known_limit": "In the comparison with measurements, five of nine films with much La or Zr had a calculated κ of 1.6 to 1.8 times the measured one, though two of LaLuO₃ had a third too little. So a rise in κ that comes from adding either may not be real.", "atoms_in_the_cell": {"Hf": 13, "La": 20, "O": 62, "Si": 3}, "density_g_per_cm3": 7.056, "youngs_modulus_gpa": 99.622, "mean_coordination": 6.361, "mean_bond_length_angstrom": 2.302, "formation_energy_ev_per_atom": -3.72, "static_dielectric_constant": 21.025, "refractive_index": 2.024, "tauc_gap_ev": 5.344, "bulk_modulus_gpa": 91.111, "shear_modulus_gpa": 37.8, "electronic_dielectric_constant": 3.984, "hse06_gap_between_levels_at_gamma_ev": 5.061, "failures": [], "structure_from_the_learned_potential": {"cubic_cell_side_angstrom": 11.33, "positions_angstrom": {"Hf": [[5.355, 6.897, 7.452], [6.47, 4.153, 6.236], [7.776, 1.131, 4.839], [10.014, 10.555, 3.294], [1.827, 0.374, 1.323], [4.562, 10.659, 6.924], [2.451, 3.024, 10.991], [10.992, 7.905, 4.922], [9.305, 4.995, 4.819], [7.681, 0.388, 7.848], [11.282, 2.337, 3.157], [8.737, 3.135, 8.199], [0.893, 4.185, 8.695]], "La": [[6.603, 8.777, 10.148], [4.544, 7.123, 4.249], [3.197, 8.25, 0.666], [0.026, 1.649, 6.36], [3.861, 3.022, 7.883], [5.946, 10.304, 2.348], [5.44, 0.904, 10.626], [9.325, 6.721, 8.085], [2.012, 11.17, 9.24], [3.952, 2.13, 3.864], [7.349, 3.139, 2.214], [11.164, 8.998, 0.148], [0.31, 5.198, 1.346], [2.034, 7.638, 7.978], [5.146, 5.232, 10.441], [9.635, 1.203, 0.116], [2.302, 10.017, 4.109], [1.637, 4.988, 5.219], [8.11, 7.317, 2.147], [7.506, 8.793, 5.632]], "O": [[7.258, 1.173, 0.78], [4.127, 0.719, 8.334], [10.687, 2.906, 8.113], [5.211, 8.742, 6.275], [3.961, 8.865, 2.931], [6.558, 8.22, 3.624], [8.107, 10.559, 4.027], [1.41, 2.465, 1.472], [3.425, 0.286, 2.589], [7.319, 4.304, 0.173], [3.561, 6.449, 6.579], [3.721, 0.19, 5.392], [6.588, 0.011, 6.16], [9.967, 2.952, 1.747], [9.941, 9.01, 9.338], [8.485, 1.44, 9.387], [8.55, 4.651, 6.822], [9.919, 8.45, 3.226], [2.763, 4.803, 9.22], [11.298, 11.032, 7.929], [1.791, 8.884, 10.035], [5.694, 4.964, 8.076], [9.249, 6.954, 5.659], [10.641, 3.495, 4.851], [4.962, 3.67, 2.169], [6.315, 10.707, 8.848], [1.632, 9.705, 1.641], [0.487, 0.412, 2.942], [9.674, 1.214, 3.981], [9.742, 10.598, 1.345], [4.715, 3.45, 5.692], [9.053, 4.647, 9.547], [4.676, 7.377, 9.332], [1.642, 2.685, 4.255], [1.639, 7.689, 4.979], [11.04, 5.939, 4.061], [8.892, 10.18, 7.279], [1.07, 7.141, 0.855], [0.313, 5.854, 7.715], [3.001, 4.76, 0.727], [6.292, 1.274, 3.512], [8.317, 5.212, 3.159], [6.801, 2.521, 7.637], [0.45, 0.062, 11.091], [10.954, 8.472, 7.056], [1.688, 3.429, 6.897], [4.881, 9.996, 0.123], [3.083, 1.033, 11.212], [1.857, 2.278, 9.205], [0.595, 4.052, 10.706], [7.31, 9.022, 0.946], [2.868, 9.74, 7.428], [11.277, 9.955, 4.8], [7.229, 7.735, 7.829], [4.48, 3.046, 10.305], [3.149, 5.214, 3.363], [6.263, 6.081, 5.677], [7.632, 3.256, 4.777], [7.46, 6.565, 10.37], [9.544, 5.985, 0.475], [8.96, 1.558, 6.625], [4.852, 6.308, 1.619]], "Si": [[3.998, 4.964, 1.999], [8.387, 5.333, 10.876], [10.341, 9.735, 7.921]]}}, "structure_relaxed_by_dft": {"cubic_cell_side_angstrom": 11.327, "positions_angstrom": {"Hf": [[5.362, 6.874, 7.443], [6.466, 4.144, 6.224], [7.785, 1.126, 4.835], [10.023, 10.553, 3.299], [1.827, 0.393, 1.335], [4.577, 10.656, 6.944], [2.45, 3.023, 10.98], [11.011, 7.908, 4.922], [9.295, 4.991, 4.821], [7.67, 0.384, 7.834], [11.269, 2.34, 3.155], [8.73, 3.131, 8.191], [0.879, 4.166, 8.689]], "La": [[6.572, 8.775, 10.133], [4.526, 7.138, 4.258], [3.193, 8.259, 0.692], [0.04, 1.638, 6.344], [3.862, 3.029, 7.881], [5.954, 10.315, 2.342], [5.446, 0.911, 10.609], [9.322, 6.722, 8.073], [2.02, 11.163, 9.254], [3.956, 2.122, 3.882], [7.35, 3.139, 2.213], [11.151, 8.999, 0.165], [0.309, 5.197, 1.338], [2.064, 7.618, 8.02], [5.133, 5.238, 10.45], [9.638, 1.207, 0.102], [2.296, 10.035, 4.123], [1.642, 4.987, 5.227], [8.11, 7.317, 2.154], [7.492, 8.792, 5.635]], "O": [[7.239, 1.167, 0.772], [4.116, 0.738, 8.33], [10.675, 2.886, 8.12], [5.203, 8.73, 6.269], [3.952, 8.881, 2.942], [6.552, 8.235, 3.608], [8.122, 10.554, 4.043], [1.396, 2.471, 1.472], [3.436, 0.298, 2.579], [7.311, 4.33, 0.18], [3.559, 6.43, 6.585], [3.705, 0.197, 5.414], [6.579, 0.004, 6.144], [9.946, 2.947, 1.74], [9.972, 8.987, 9.339], [8.441, 1.44, 9.387], [8.547, 4.65, 6.82], [9.95, 8.448, 3.204], [2.755, 4.792, 9.231], [11.317, 11.019, 7.914], [1.8, 8.884, 10.05], [5.699, 4.942, 8.074], [9.24, 6.964, 5.646], [10.635, 3.495, 4.847], [4.962, 3.666, 2.175], [6.262, 10.683, 8.782], [1.621, 9.719, 1.652], [0.492, 0.412, 2.956], [9.679, 1.217, 3.978], [9.748, 10.61, 1.349], [4.699, 3.464, 5.69], [9.053, 4.644, 9.537], [4.661, 7.358, 9.322], [1.636, 2.672, 4.252], [1.668, 7.712, 4.952], [11.051, 5.934, 4.086], [8.891, 10.165, 7.295], [1.075, 7.146, 0.866], [0.313, 5.848, 7.716], [2.99, 4.75, 0.734], [6.294, 1.276, 3.511], [8.327, 5.218, 3.148], [6.797, 2.506, 7.6], [0.458, 0.073, 11.096], [10.962, 8.458, 7.044], [1.682, 3.413, 6.902], [4.869, 9.999, 0.112], [3.082, 1.038, 11.207], [1.843, 2.267, 9.201], [0.589, 4.044, 10.702], [7.321, 9.014, 0.925], [2.895, 9.719, 7.461], [11.267, 9.966, 4.824], [7.22, 7.724, 7.828], [4.482, 3.046, 10.309], [3.152, 5.218, 3.371], [6.264, 6.08, 5.669], [7.642, 3.262, 4.769], [7.463, 6.583, 10.353], [9.553, 6.006, 0.463], [8.955, 1.54, 6.616], [4.843, 6.31, 1.601]], "Si": [[3.996, 4.962, 2.004], [8.388, 5.348, 10.864], [10.352, 9.721, 7.914]]}}, "run_times": ["melt and quench on the learned potential PET-MAD-S 1.6 (with VASP's single points, to correct its pressure), 6 runs (98 to 103 atoms): 9,522 to 21,908 s each on 4 vCPUs (AMD EPYC).", "r²SCAN+rVV10 relaxation in VASP, 6 runs (98 to 103 atoms): 723 to 6,860 s each on 16 vCPUs (AMD EPYC).", "r²SCAN response to a field in VASP, 4 runs (98 to 103 atoms): 1,515 to 4,076 s each on 16 vCPUs (AMD EPYC, Intel Xeon).", "r²SCAN+rVV10 force constants in VASP, 4 runs (98 to 103 atoms): 2,020 to 4,034 s each on 16 vCPUs (AMD EPYC).", "r²SCAN+rVV10 elastic constants in VASP, 5 runs (98 to 103 atoms): 1,811 to 5,356 s each on 16 vCPUs (AMD EPYC, Intel Xeon).", "HSE06 levels in VASP, 4 runs (98 to 103 atoms): 492 to 746 s each on 16 vCPUs (AMD EPYC).", "r²SCAN optical spectrum in VASP, 4 runs (98 to 103 atoms): 1,123 to 1,814 s each on 16 vCPUs (AMD EPYC).", "r²SCAN+rVV10 elastic constants in VASP, with no result: 3,551 s on 16 vCPUs (AMD EPYC)."]}